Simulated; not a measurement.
{"material": "amorphous Si₇₉Zr₂₁ oxynitride with 56% N", "family": "silicate glasses and oxynitrides", "design": {"base": "Si", "second": "Zr", "second_percent": 21, "third": null, "third_percent": 0, "fourth": null, "fourth_percent": 0, "nitrogen": 56}, "nominal_atomic_percent": {"N": 34.15, "O": 26.83, "Si": 30.83, "Zr": 8.2}, "method": "One cell of this glass, which learned potentials quenched from the melt and DFT then relaxed. One cell's values scatter about the glass's. Springs kept the hot anions from pairing. So fast a quench leaves more disorder than a real glass has, and the composition may really crystallise or unmix. VASP then calculated the cells in r²SCAN+rVV10 at one k-point, without spin. A cell counts as relaxed if no force is over 0.15 eV/Å. A learned potential proposes how the ions follow a strain or a field, and directions in which it slides are pinned. That can leave one cell's modulus a fifth too high. The moduli are Voigt's averages, an upper bound. Neighbours are counted within 1.32 times the cation's usual distance to its three nearest anions, and their means are over the cations. The mean bond length averages each kind of bond's median. The formation energy is from the elements' crystals and molecules, whose runs had their own cutoff and k-meshes, with no correction. The electrons' responses are plain r²SCAN's. The spectrum is of independent electrons on a finer mesh, with the empty bands raised by HSE06's shift. Tauc's line is fitted where α is 30,000 to 200,000 per cm, and no gap is given where it ends well below the cells' lowest transitions. The index is at 633 nm, from ε∞ in a finite field, with that spectrum's dispersion.", "check_against_measurements": {"summary": "Against measurements on dense films and bulk glasses of oxides and oxynitrides, this method's mean error, and its root-mean-square error in a change, were: density 1% low and 5% (45 cases); Young's modulus 18% low and 21% (29 cases); index 1% high and 3% (34 cases); dielectric constant κ 3% low and 37% (76 cases); Tauc gap 13% low and 23% (31 cases, and 1 with no value). Over amorphous materials of all sorts, they were 1% high and 2% for 50 bond lengths, and 1% high and 13% for 53 coordination numbers. No formation energy or thermal conductivity was compared.", "properties": {"density": {"bar": "met", "least_change_taken_as_resolved": "12%"}, "Young's modulus": {"bar": "missed, with an error in a change of 21% (23% among films), against a bar of 11% and 64% for predicting no change", "least_change_taken_as_resolved": "26%"}, "refractive index": {"bar": "missed, with an error in a change of 4.1% among films, against a bar of 3.5% and 19% for predicting no change", "least_change_taken_as_resolved": "7%"}, "dielectric constant κ": {"bar": "missed, with an error in a change of 37% (45% among films), against a bar of 15% and 90% for predicting no change", "least_change_taken_as_resolved": "45%"}, "Tauc gap": {"bar": "missed, with an error in a change of 23%, against a bar of 9% and 39% for predicting no change", "least_change_taken_as_resolved": "26%"}, "mean bond length": {"bar": "missed, with an error in a change of 2.7% among films, against a bar of 2% and 22% for predicting no change", "least_change_taken_as_resolved": "4%"}, "mean coordination number": {"bar": "missed, with an error in a change of 13% (15% among films), against a bar of 10% and 69% for predicting no change", "least_change_taken_as_resolved": "17%"}}}, "atoms_in_the_cell": {"N": 34, "O": 27, "Si": 31, "Zr": 8}, "density_g_per_cm3": 3.475, "youngs_modulus_gpa": 170.033, "mean_coordination": 4.359, "mean_bond_length_angstrom": 1.842, "formation_energy_ev_per_atom": -1.96, "static_dielectric_constant": 9.347, "refractive_index": 1.996, "tauc_gap_ev": 3.316, "bulk_modulus_gpa": 122.516, "shear_modulus_gpa": 67.011, "electronic_dielectric_constant": 3.843, "hse06_gap_between_levels_at_gamma_ev": 3.644, "failures": [], "structure_from_the_learned_potential": {"cubic_cell_side_angstrom": 10.634, "positions_angstrom": {"N": [[1.355, 0.005, 2.942], [2.878, 1.68, 0.089], [6.617, 9.539, 9.516], [0.499, 8.27, 7.788], [5.305, 9.881, 6.558], [3.877, 9.997, 9.149], [3.949, 10.394, 3.902], [8.408, 6.577, 2.73], [2.453, 2.749, 2.817], [9.849, 0.006, 8.078], [5.603, 1.438, 8.214], [6.563, 3.519, 6.504], [2.776, 8.051, 3.222], [9.279, 0.794, 10.578], [9.231, 10.607, 2.896], [5.516, 1.39, 4.839], [7.936, 0.98, 6.581], [7.619, 8.829, 4.404], [3.233, 9.577, 1.169], [1.017, 7.02, 0.017], [2.653, 7.736, 6.055], [3.902, 5.349, 6.973], [5.126, 7.612, 7.953], [10.197, 5.051, 1.08], [9.371, 8.6, 9.865], [6.278, 4.248, 3.139], [0.027, 9.196, 5.112], [0.628, 4.496, 3.633], [2.301, 5.481, 1.645], [7.608, 5.791, 5.165], [0.166, 6.441, 5.726], [10.454, 2.318, 2.186], [1.321, 4.328, 6.493], [2.852, 5.471, 4.34]], "O": [[6.475, 4.945, 0.533], [1.264, 10.294, 10.031], [7.78, 2.059, 1.72], [3.335, 0.683, 6.662], [7.827, 2.253, 4.371], [4.808, 1.547, 2.034], [4.267, 3.813, 1.22], [7.605, 7.029, 10.46], [4.818, 7.569, 10.441], [6.469, 10.512, 2.643], [2.602, 6.913, 8.65], [9.264, 4.328, 6.795], [7.321, 5.819, 7.802], [7.911, 8.865, 1.419], [0.077, 5.809, 8.523], [0.672, 1.987, 9.107], [8.681, 4.101, 3.096], [7.618, 2.767, 8.928], [0.42, 1.628, 4.819], [8.409, 8.485, 7.123], [10.392, 8.18, 2.714], [4.783, 6.246, 2.165], [5.356, 4.213, 8.919], [2.934, 2.979, 8.266], [1.663, 4.175, 10.115], [4.939, 6.991, 4.999], [3.692, 3.234, 5.711]], "Si": [[0.939, 8.051, 6.148], [6.894, 1.946, 5.689], [9.242, 1.225, 1.572], [4.486, 0.268, 7.817], [3.35, 7.201, 4.54], [3.554, 2.399, 1.499], [5.256, 0.672, 3.289], [10.618, 0.563, 9.562], [10.601, 5.183, 7.062], [0.014, 9.675, 3.36], [10.192, 4.01, 2.4], [5.079, 8.754, 9.306], [2.918, 3.922, 6.967], [6.152, 3.015, 8.245], [4.377, 0.228, 5.474], [2.037, 2.707, 9.584], [7.465, 2.957, 2.988], [7.772, 9.622, 2.898], [3.618, 6.975, 7.386], [7.605, 5.396, 3.515], [1.052, 1.711, 3.285], [2.834, 10.537, 10.468], [7.729, 4.847, 6.594], [7.754, 8.674, 10.399], [5.418, 4.846, 1.693], [1.125, 5.342, 0.47], [9.589, 8.897, 8.226], [2.252, 4.493, 2.963], [1.026, 7.12, 8.961], [2.824, 9.71, 2.811], [1.236, 5.215, 5.022]], "Zr": [[6.146, 5.972, 9.449], [3.272, 7.328, 1.262], [9.798, 0.5, 5.983], [7.719, 0.788, 8.767], [6.503, 8.292, 6.228], [9.132, 7.443, 4.447], [4.892, 4.764, 5.302], [9.545, 7.115, 0.999]]}}, "structure_relaxed_by_dft": {"cubic_cell_side_angstrom": 10.623, "positions_angstrom": {"N": [[1.336, 0.005, 2.933], [2.877, 1.68, 0.079], [6.606, 9.516, 9.493], [0.512, 8.266, 7.778], [5.259, 9.89, 6.55], [3.857, 9.979, 9.129], [3.912, 10.429, 3.889], [8.394, 6.597, 2.756], [2.452, 2.743, 2.794], [9.841, 10.613, 8.073], [5.585, 1.436, 8.234], [6.558, 3.506, 6.507], [2.791, 8.05, 3.216], [9.258, 0.777, 10.564], [9.203, 10.588, 2.887], [5.537, 1.373, 4.824], [7.926, 0.964, 6.593], [7.592, 8.831, 4.404], [3.243, 9.584, 1.17], [1.028, 7.033, 0.021], [2.658, 7.722, 6.044], [3.907, 5.336, 6.948], [5.127, 7.599, 7.934], [10.187, 5.061, 1.077], [9.347, 8.561, 9.832], [6.268, 4.235, 3.153], [0.02, 9.191, 5.116], [0.637, 4.494, 3.61], [2.311, 5.488, 1.63], [7.582, 5.786, 5.178], [0.176, 6.436, 5.72], [10.432, 2.312, 2.182], [1.326, 4.316, 6.475], [2.854, 5.471, 4.327]], "O": [[6.496, 4.905, 0.549], [1.256, 10.272, 10.034], [7.763, 2.045, 1.725], [3.309, 0.72, 6.652], [7.849, 2.262, 4.382], [4.826, 1.564, 2.013], [4.256, 3.828, 1.216], [7.585, 7.006, 10.475], [4.801, 7.551, 10.418], [6.427, 10.463, 2.616], [2.609, 6.891, 8.639], [9.265, 4.316, 6.779], [7.338, 5.772, 7.838], [7.91, 8.862, 1.406], [0.089, 5.808, 8.514], [0.668, 1.972, 9.095], [8.672, 4.106, 3.084], [7.601, 2.769, 8.925], [0.424, 1.636, 4.813], [8.422, 8.419, 7.071], [10.381, 8.169, 2.734], [4.791, 6.245, 2.168], [5.324, 4.204, 8.942], [2.928, 2.965, 8.247], [1.655, 4.17, 10.104], [4.952, 6.997, 4.997], [3.72, 3.238, 5.692]], "Si": [[0.947, 8.046, 6.142], [6.901, 1.939, 5.686], [9.226, 1.212, 1.572], [4.457, 0.283, 7.809], [3.357, 7.193, 4.533], [3.556, 2.402, 1.484], [5.243, 0.673, 3.271], [10.602, 0.549, 9.552], [10.603, 5.172, 7.057], [10.621, 9.672, 3.371], [10.183, 4.006, 2.383], [5.066, 8.739, 9.283], [2.922, 3.912, 6.951], [6.123, 3.014, 8.25], [4.352, 0.262, 5.46], [2.03, 2.704, 9.57], [7.465, 2.95, 2.993], [7.745, 9.605, 2.888], [3.623, 6.959, 7.371], [7.6, 5.393, 3.522], [1.055, 1.712, 3.273], [2.832, 10.526, 10.454], [7.724, 4.829, 6.601], [7.738, 8.653, 10.38], [5.424, 4.836, 1.701], [1.124, 5.35, 0.462], [9.577, 8.864, 8.197], [2.262, 4.493, 2.943], [1.035, 7.126, 8.954], [2.81, 9.708, 2.802], [1.237, 5.207, 5.004]], "Zr": [[6.143, 5.957, 9.457], [3.275, 7.325, 1.26], [9.81, 0.527, 6.005], [7.71, 0.799, 8.773], [6.465, 8.318, 6.212], [9.1, 7.448, 4.494], [4.911, 4.756, 5.282], [9.535, 7.12, 1.019]]}}, "run_times": ["melt and quench on the learned potential PET-MAD-S 1.6 (with VASP's single points, to correct its pressure), 6 runs (100 to 105 atoms): 4,110 to 6,162 s each on 4 vCPUs (AMD EPYC, Intel Xeon).", "r²SCAN+rVV10 relaxation in VASP, 6 runs (100 to 105 atoms): 345 to 491 s each on 16 vCPUs (AMD EPYC).", "r²SCAN response to a field in VASP, 4 runs (100 to 105 atoms): 1,441 to 1,636 s each on 16 vCPUs (AMD EPYC).", "r²SCAN+rVV10 force constants in VASP, 4 runs (100 to 105 atoms): 414 to 566 s each on 16 vCPUs (AMD EPYC, Intel Xeon).", "r²SCAN+rVV10 elastic constants in VASP, 6 runs (100 to 105 atoms): 651 to 5,944 s each on 16 vCPUs (AMD EPYC, Intel Xeon).", "HSE06 levels in VASP, 4 runs (100 to 105 atoms): 132 to 183 s each on 16 vCPUs (AMD EPYC, Intel Xeon).", "r²SCAN optical spectrum in VASP, 4 runs (100 to 105 atoms): 463 to 571 s each on 16 vCPUs (AMD EPYC, Intel Xeon)."]}